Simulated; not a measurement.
{"formula": "In2TeS2", "space_group": "I4_1md", "property": "core-level binding energy in X-ray photoemission", "of": {"line": "S 2p3/2"}, "method": {"name": "HSE06 without the valence electrons' spin–orbit coupling, with a core electron taken out of one atom in a supercell of 40 atoms, and the valence electrons relaxed (ΔSCF)", "program": "dft", "known_error": "In our tests without moments, this calculation in HSE06 missed 25 measured lines of B to Ti by 0.45 eV on average, mostly on the low side."}, "notes": ["The hole leaves the supercell charged. The DFT code adds 0.34 eV for its periodic images, with the electrons' permittivity of 5.3 to 5.6 that it gives in r²SCAN.", "Counted from the valence band's top, an energy tells as much of that top as of the atom's charge, and a spectrum that is counted from the Fermi level would lie higher.", "If the valence band's top is mainly of the p states of Te, spin–orbit coupling would raise it, and the energy with it, by tenths of an eV.", "The energies are the calculation's own, with no measured line to set their scale. In the supercell, the DFT code's search for a lower state of the electrons was off. Satellites, vibrations and surfaces are left out.", "The remaining notes are on the crystal's structure and ground state.", "The gap in r²SCAN+rVV10 is typically 20 to 30% too narrow, by our tests."], "structure": {"cell": {"a": 7.53, "c": 10.926}, "sites": [["In", "8b", 0, 0.2286, 0], ["Te", "4a", 0, 0, 0.5843], ["S", "8b", 0, 0.2555, 0.2255]], "relaxed_in": "r²SCAN+rVV10", "starting_structure": "a calculated one, made by putting other elements into a structure from the Materials Project or the Crystallography Open Database and relaxing it with the learned potential PET-OMat"}, "values": {"binding_energy_from_the_valence_band_top_eV": 160.39, "counted_from": "the valence band's top"}, "ground_state": {"method": "r²SCAN+rVV10", "program": "dft", "energy_above_hull_meV_per_atom": 35, "magnetic_order": "none"}, "notes_on_the_results": {"notes": ["The same calculation in plain r²SCAN gives 162.74 eV. Part of that difference is the core's own, and alike in all of the element's crystals."]}, "run_times": {"this_property": ["HSE06 single point (10 atoms, 16 k-points): 14 s on 16 vCPUs (AMD EPYC).", "r²SCAN DFPT permittivity and Born charges with their ground state (10 atoms, 75 k-points, further k-points of its own for the field's response): 29 s on 16 vCPUs (AMD EPYC).", "pydefect, image-charge correction: 3 s on 4 vCPUs (AMD EPYC).", "HSE06 ΔSCF core-level binding energy from a ground state and a spin-polarised core-hole run (40 atoms, 4 k-points): 10 min on 32 vCPUs (AMD EPYC).", "r²SCAN+rVV10 single point (10 atoms, 16 k-points): 7 s on 4 vCPUs (AMD EPYC).", "r²SCAN single point (10 atoms, 16 k-points): 8 s on 4 vCPUs (AMD EPYC).", "r²SCAN ΔSCF core-level binding energy from a ground state and a spin-polarised core-hole run (40 atoms, 4 k-points): 42 s on 16 vCPUs (AMD EPYC).", "Together these used 5.9 vCPU-hours."]}}